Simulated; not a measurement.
{"formula": "BaRh(PO4)2", "space_group": "C2/m", "property": "band gap", "method": {"name": "HSE06, without phonons or spin–orbit coupling", "program": "dft", "known_error": "In our one test on a magnet of a 4d or 5d metal HSE06's gap was about 2 eV wider than the measured one, and in 44 magnetic insulators of 3d metals it missed by 0.7 eV on average."}, "notes": ["The least direct gap is taken within one spin.", "HSE06's band edges were sought on its k-mesh, at points where the ground state's bands lie at or near their edges, and where its own levels pointed to a narrower gap. So a place that symmetry doesn't fix is usually taken from those bands, and is only rough.", "An atomic sphere holds only a third to three quarters of a 4d or 5d ion's spin.", "Coordinates of k are in the reciprocal axes of the conventional cell.", "The remaining notes are on the crystal's structure and ground state.", "Without a U, r²SCAN can turn an insulating oxide or halide with moments into a metal.", "r²SCAN can give a metal moments that are too large, or that the real one lacks, and can choose the wrong order."], "caution": "Some of these results are doubtful; see the notes after them.", "structure": {"cell": {"a": 8.052, "b": 5.207, "c": 7.771, "beta": 95.46}, "sites": [["Ba", "2a", 0, 0, 0], ["Rh", "2c", 0, 0, 0.5], ["P", "4i", 0.3729, 0, 0.699], ["O", "4i", 0.2424, 0, 0.5419], ["O", "4i", 0.3135, 0, 0.8779], ["O", "8j", 0.0149, 0.258, 0.3136]], "relaxed_in": "r²SCAN", "starting_structure": "a calculated one from the Alexandria database"}, "values": {"band_gap_eV": 1.04, "gap_type": "indirect", "valence_top_at": "near k = (0.17, 0.5, −0.5)", "conduction_bottom_at": "Γ", "least_direct_gap_eV": 1.22, "least_direct_gap_at": "near k = (0, 0.34, 0.48)", "sizes_of_the_largest_moments_within_atomic_spheres_μB": {"Rh": 0.54}}, "ground_state": {"method": "r²SCAN", "program": "dft", "energy_above_hull_meV_per_atom": 18, "band_gap_eV": 0.0, "magnetic_order": "ferromagnetic", "kind_of_order_is_decided_in_this_method": false}, "notes_on_the_results": {"notes": ["Both edges belong to the minority spin.", "HSE06 can hold up moments and open a false gap in a compound of a 4d or 5d metal that is really a metal, as many ruthenates and molybdates are.", "The structure was relaxed as a metal's, since r²SCAN leaves it no gap.", "The remaining notes are on the crystal's structure and ground state.", "The magnetic order is undecided, since the lowest states are too close to rank with confidence.", "The ground state's Fermi level lies about 0.5 eV below a gap of about 1.5 eV, with 1 hole between them for every 12 atoms.", "The ground state leaves out spin–orbit coupling, which is strong on Rh, and can change or remove the moments, and with them the order and any gap."]}, "run_times": {"this_property": ["HSE06 single point with band energies, 3 runs (12 atoms, 108 k-points, spin-polarised): from 66 s (bands at 10 k-points) to 86 s (bands at 14 k-points) on 16 vCPUs (AMD EPYC), summing to 3.9 min."]}}